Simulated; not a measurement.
{"formula": "Tl3Sm2DyS6", "space_group": "C2/m", "property": "band gap", "method": {"name": "HSE06, without phonons or spin–orbit coupling, but for the values that name the coupling", "program": "our DFT code", "known_error": "In our tests on six semiconductors with 4f electrons in the core, HSE06's gap was narrower than the measured one, mostly an edge of absorption, by 0.35 eV on average and by up to 0.6."}, "notes": ["Real 4f levels can lie within the gap, and absorb light below it.", "Coordinates of k are in the reciprocal axes of the conventional cell.", "The remaining notes are on the crystal's structure and ground state.", "Sm and Dy are calculated as trivalent, with their 4f electrons held in the core, so those moments and levels are left out. Their PAW files are pslibrary's, regenerated with an added f projector that was set by agreement with VASP.", "Sm's empty 4f level may really lie below the conduction band, and narrow the gap.", "The ground state's values with spin–orbit coupling are our DFT code's without it, plus the changes that VASP finds in r²SCAN, since our DFT code can't add it with our PAW files that hold 4f electrons in the core."], "structure": {"cell": {"a": 7.014, "b": 12.148, "c": 7.805, "beta": 107.43}, "sites": [["Tl", "2a", 0, 0, 0], ["Tl", "4g", 0, 0.3325, 0], ["Sm", "4h", 0, 0.1667, 0.5], ["Dy", "2d", 0, 0.5, 0.5], ["S", "4i", 0.2405, 0, 0.7039], ["S", "8j", 0.2314, 0.3363, 0.7025]], "relaxed_in": "r²SCAN+rVV10", "starting_structure": "a calculated one from the Alexandria database"}, "values": {"band_gap_eV": 2.22, "gap_type": "indirect", "valence_top_at": "zone-boundary point k = (0, 0, 0.5)", "conduction_bottom_at": "zone-boundary point k = (0.5, 0.5, −0.5)", "least_direct_gap_eV": 2.65, "least_direct_gap_at": "zone-boundary point k = (0, 0, 0.5)", "band_gap_with_spin_orbit_eV": 2.21, "least_direct_gap_with_spin_orbit_eV": 2.46}, "ground_state": {"method": "r²SCAN+rVV10", "program": "our DFT code", "energy_above_hull_meV_per_atom": 1, "band_gap_eV": 1.8, "band_gap_with_spin_orbit_eV": 1.79, "magnetic_order_without_4f_moments": "none"}, "notes_on_the_results": {"notes": ["The gap with spin–orbit coupling is HSE06's, less the 0.01 eV that the coupling takes from the gap in VASP's r²SCAN on this structure. That is only an estimate. The least direct gap with it is estimated in the same way. The coupling can't be added in our DFT code, since our PAW files with 4f electrons in the core are only scalar-relativistic."]}, "run_times": {"this_property": ["Our DFT code, HSE06 single point with band energies (12 atoms, 30 k-points, bands at 5 k-points): 3.7 min on 16 vCPUs (Intel Xeon)."]}}